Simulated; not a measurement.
{"formula": "Rb3La3US8", "space_group": "R-3m", "property": "magnetic ground state among collinear orders", "method": {"name": "r²SCAN+rVV10", "program": "dft", "known_error": "On compounds of Ce, Yb and the actinides in our tests, it told rightly whether a magnet has a net moment or is an antiferromagnet in 29 of 41, and gave moments to 30 of 43 that have no magnetic order. Its competing phases and elements may have used any of our builds. Put on one zero, their energies agreed within 0.13 meV per atom in nine of ten, but about one magnetic run in fifty ended in another state."}, "notes": ["The moments are spins alone, and a site's is that within a sphere whose radius is about 0.4 of its atom's shortest bond.", "The values with spin–orbit coupling rest on a further run, with no atom moved and the spins started along c. All the others leave it out. A small change in an actinide's spin doesn't show that the coupling matters little.", "A partly filled 5f shell has several states in r²SCAN, and a calculation can end in one that is up to 0.1 eV per atom above the lowest, with another gap and another ranking of the magnetic orders.", "The moments on uranium are the spins alone, without the orbital moment, which opposes the spin and is usually as large or larger. The real moments on uranium, and their order, may be quite different, or they may vanish.", "r²SCAN puts the filled 5f levels of uranium too high and the empty ones too low, so the real gap may be much wider than r²SCAN's."], "caution": "Some of these results are doubtful; see the notes after them.", "structure": {"cell": {"a": 8.477, "c": 23.007}, "sites": [["Rb", "9d", 0.5, 0, 0.5], ["La", "9e", 0.5, 0, 0], ["U", "3a", 0, 0, 0], ["S", "6c", 0, 0, 0.2666], ["S", "18h", 0.1578, 0.8422, 0.0633]], "relaxed_in": "r²SCAN+rVV10", "starting_structure": "a calculated one from the Alexandria database"}, "values": {"magnetic_order": "ferromagnetic", "kind_of_order_is_decided_in_this_method": false, "net_moment_μB_per_formula_unit": 2.0, "magnetisation_T": 0.049, "site_moments_μB": {"U": 1.89}, "with_spin_orbit": {"sizes_of_spin_moments_μB": {"U": 1.75}, "net_spin_moment_μB_per_formula_unit": 1.88}, "without_it_on_the_same_k_points": {"sizes_of_spin_moments_μB": {"U": 1.89}, "net_spin_moment_μB_per_formula_unit": 2.0}, "list_of_orders_from_another_structure_or_filling": [{"order": "spins opposed in 2/3 of the U–U pairs at 8.46 Å and 2/3 at 9.10 Å", "energy_meV_per_magnetic_atom": -124}, {"order": "spins opposed in 2/3 of the U–U pairs at 8.46 Å and 1/3 at 9.10 Å", "energy_meV_per_magnetic_atom": -124}, {"order": "parallel spins", "energy_meV_per_magnetic_atom": 0}, {"order": "spins opposed in none of the U–U pairs at 8.46 Å and all at 9.10 Å", "energy_meV_per_magnetic_atom": 0.1}]}, "ground_state": {"method": "r²SCAN+rVV10", "program": "dft", "energy_above_hull_meV_per_atom": 31}, "notes_on_the_results": {"notes": ["By their coarse meshes of k-points, the list's energies can be several meV off.", "The magnetic order is undecided, since an order that lay near or below parallel spins in rougher runs has no final run on this structure. The values are for the lowest that has one.", "This is the lowest state found from seven collinear starts. The list's distances and energies, per U, are from rougher runs with fewer k-points, on the structure to which parallel spins first relaxed. With the two compared states relaxed and with the full k-points, the best other state lies 1.2 meV per U higher. The list leaves out the state without moments, which lies at +935. In the list, the states at 0 and +0.1 are metals.", "Parallel spins gain 127 meV per U on leaving the crystal's symmetry, under which the electrons share a degenerate level's orbitals equally. That comes from filling some of those orbitals rather than others, together with the distortion, and mostly from the filling if the atoms hardly move.", "Spin–orbit coupling, which the search of orders leaves out, splits an f shell's levels by itself, so the real crystal may gain nothing by distorting.", "A distortion to a lower symmetry shifts atoms by up to 0.01 Å, which is averaged out in the structure that is given. Before that averaging, U has 6 S (2 at 2.72 and 4 at 2.74 Å).", "Another order, which lay 0.1 meV per U above parallel spins in the rougher runs, has no final run on this state's structure. So their lead may be smaller.", "The list is from before parallel spins gained 127 meV per U, so its differences hold much of that gain, and aren't couplings of the spins."]}}